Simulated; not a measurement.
{"formula": "Ti8ZnBi2", "space_group": "C2/m", "property": "plasma frequency and Fermi velocity", "method": {"name": "r²SCAN", "program": "The DFT code and BoltzTraP2 26.3.1", "known_error": "In our tests on 28 metals, its plasma frequencies missed the measured ones by 13% in the median and were mostly too high, most of all in the magnets Fe and FeSn, at 1.7 and 2.6 times the measured."}, "notes": ["BoltzTraP2 interpolated the bands from 794 irreducible k-points. The sums over the Fermi surface are at 300 K, without spin–orbit coupling, averaged over magnetic domains. The plasma frequency is Drude's, unscreened. All electrons are taken to have one mean free path λ, which isn't calculated. Correlations that make electrons heavier are left out.", "These are the figures of the magnetic order that is given, and can change much with that order.", "The remaining notes are on the crystal's structure and ground state.", "r²SCAN can give a metal moments that are too large, or that the real one lacks, and can choose the wrong order."], "caution": "The crystal's structure or ground state is in some doubt; see the notes after the results.", "structure": {"cell": {"a": 15.955, "b": 3.84, "c": 7.102, "beta": 110.06}, "sites": [["Ti", "4i", 0.0759, 0, 0.4429], ["Ti", "4i", 0.1717, 0, 0.926], ["Ti", "4i", 0.366, 0, 0.8026], ["Ti", "4i", 0.4592, 0, 0.2424], ["Zn", "2a", 0, 0, 0], ["Bi", "4i", 0.2907, 0, 0.3386]], "relaxed_in": "r²SCAN", "starting_structure": "a calculated one from the Alexandria database"}, "values": {"plasma_frequency_eV": 1.06, "rms_fermi_velocity_1e5_m_per_s": 1.28, "resistivity_times_mean_free_path_1e-16_ohm_m2": 59.3, "lowest_plasma_frequency_eV": 0.97, "highest_plasma_frequency_eV": 1.14, "resistivity_times_mean_free_path_along_best_axis_1e-16_ohm_m2": 52.2, "resistivity_times_mean_free_path_along_worst_axis_1e-16_ohm_m2": 68.0}, "ground_state": {"method": "r²SCAN", "program": "dft", "energy_above_hull_meV_per_atom": 62, "magnetic_order": "antiferromagnetic"}, "notes_on_the_results": {"notes": ["The plasma frequency is 1.14 eV at 14° from [10−1], 1.07 along b and 0.97 at 30° from [101], with a root mean square of 1.06. On their own k-mesh, these sums have 0.49 states per eV and atom at the Fermi level.", "The resistivity times λ is 52.2 × 10⁻¹⁶ Ω m² at 13° from [10−1], 59.7 along b and 68.0 at 31° from [101], with a harmonic mean of 59.3.", "The remaining notes are on the crystal's structure and ground state.", "In its magnetic order, a distortion strains the crystal by up to 0.3% and shifts atoms by up to 0.01 Å, which is averaged out in the structure that is given."]}, "run_times": {"this_property": ["r²SCAN single point with band energies, 6 runs (22 atoms, 240 k-points, spin-polarised): from 2.2 min (bands at 106 k-points) to 4.7 min (bands at 320 k-points) on 16 vCPUs, summing to 20 min.", "BoltzTraP2, band interpolation and Boltzmann transport, 3 runs (22 atoms, 26 bands): from 4 s (106 irreducible k-points) to 7 s (794 irreducible k-points) on 4 vCPUs (AMD EPYC), summing to 15 s.", "Together these used 5.4 vCPU-hours."]}}